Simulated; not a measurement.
{"formula": "Pb2ZrTiO6", "space_group": "R3m", "property": "a dopant's or impurity's charge states, levels and formation energy", "of": {"defect": "Ca on Pb's site", "site": ["Pb", "3a", 0, 0, 0.4975]}, "series": ["Guests on Pb's site in Pb2ZrTiO6 (R3m)", "Ca on Pb's site in different crystals"], "results": {"r²SCAN": {"method": {"name": "r²SCAN supercell at one k-point, searched from several starting structures in PBEsol, corrected for its size, and set against HSE06's band edges", "program": "VASP 6.6.1 for the supercells and the alignment of the band edges, and our DFT code for the host's permittivities, gap in HSE06 and competing phases, with our own scripts for the search, the relaxations and the size correction", "known_error": "As it's run here, against 16 measured levels of s and p elements on a site (12 in Si or Ge), this method was 0.09 eV off on average, or 7% of the gap (34% at worst), where guessing mid-gap is 31% off. That passed our mark. It gave no value for 2 more. The tests of the method as it's run here weren't blind: the calculation, and our rules for which values count, were refined after results on those cases had been seen, though nothing was fitted to them. Formation energies were checked only for 8 interstitial 3d metals in Si, and were 0.43 eV (16%) from measured ones on average, and mostly too low.", "formation_energies": "They are VASP's, and aren't shifted to our DFT code's, since no repeat in that code gave one. Only one of the host's elements is set by our DFT code's formation energy of the host. VASP's PAW files here are lighter, and on 247 binary compounds such files' formation energies differed from our DFT code's by 2% on average, but by up to 0.6 eV an ion in oxides."}, "values": {"stable_charges": null, "transition_levels": null, "formation_energy_with_fermi_level_at_valence_band_top_eV": null, "formation_energy_with_fermi_level_in_mid_gap_eV": null}}, "HSE06": {"method": {"name": "HSE06 supercell at one k-point, with the atoms relaxed from where r²SCAN left them after a search in PBEsol, and corrected for its size", "program": "Our DFT code, after the semilocal runs in VASP 6.6.1, with our own scripts for the search, the relaxations and the size correction", "known_error": "As it's run here, against 18 measured levels of s and p elements on a site (13 in Si or Ge), this method was 0.08 eV off on average, or 9% of the gap (36% at worst), and mostly too high, where guessing mid-gap is 32% off. That passed our mark. The tests of the method as it's run here weren't blind: the calculation, and our rules for which values count, were refined after results on those cases had been seen, though nothing was fitted to them."}, "values": {"stable_charges": null, "transition_levels": null}}, "DD-RSH-CAM": {"method": {"name": "DD-RSH-CAM supercell at one k-point, with the atoms relaxed from where r²SCAN left them after a search in PBEsol, and corrected for its size", "program": "Our DFT code, after the semilocal runs in VASP 6.6.1, with our own scripts for the search, the relaxations and the size correction", "known_error": "As it's run here, against 16 measured levels of s and p elements on a site (13 in Si or Ge), this method was 0.10 eV off on average, or 10% of the gap (42% at worst), and mostly too high, where guessing mid-gap is 31% off. That passed our mark. It gave no value for 2 more. The tests of the method as it's run here weren't blind: the calculation, and our rules for which values count, were refined after results on those cases had been seen, though nothing was fitted to them."}, "values": {"stable_charges": null, "transition_levels": null}}}, "agreement": "No functional gave this defect settled charges or levels, so there are none to compare.", "explaining_quantities": {"about": "These are for the first supercell, and the charges that came out stable, except those whose energy is only an estimate. Each functional relaxes from the last one's structure, and stops once it's predicted to gain under 8 meV more (16 in r²SCAN, after its first step), so distances may be a few hundredths of an Å off its own minimum, or still the last one's. One k-point can split bonds that should be equal, by as much as 6% for a soft centre in a narrow gap, and so a splitting of that size doesn't show a real distortion. A guest's move off its site may be false too. Orbitals are Kohn–Sham ones at the supercell's one k-point, which misses the band edges, and count from that functional's own valence-band top with no correction for the cell's charge, so they aren't transition levels. The nearest atoms needn't all be bonded.", "host_band_edges_on_r²SCAN's_structure_with_the_mean_potentials_aligned": {"r²SCAN": {"valence_band_top_eV": 0.0, "conduction_band_bottom_eV": 2.99}, "HSE06": {"valence_band_top_eV": -0.43, "conduction_band_bottom_eV": 3.45}}, "r²SCAN": {"moments_and_shares": "within VASP's atomic spheres", "nearest_atoms_of_the_replaced_atom_Å": {"O": [2.5, 2.5, 2.5, 2.88, 2.89, 2.89, 2.91, 2.91, 2.91]}, "by_charge": {"+4": {"is_settled": false, "nearest_atoms_Å": {"O": [2.4, 2.46, 2.48, 2.5, 2.55, 2.69, 2.89, 3.01, 3.02]}, "guest_off_its_site_Å": 0.25, "largest_move_of_a_host_atom_Å": 1.43, "the_cell's_moment_μB": 0, "highest_filled_orbital": {"eV": -0.16, "percent_on_the_guest": 0}, "lowest_empty_orbital": {"eV": 1.04, "percent_on_the_guest": 0}}, "0": {"is_settled": false, "nearest_atoms_Å": {"O": [2.4, 2.41, 2.53, 2.54, 2.6, 2.83, 2.85, 3.15, 3.19]}, "guest_off_its_site_Å": 0.27, "largest_move_of_a_host_atom_Å": 0.16, "the_cell's_moment_μB": 0, "highest_filled_orbital": {"eV": -0.28, "percent_on_the_guest": 0}, "lowest_empty_orbital": {"eV": 3.06, "percent_on_the_guest": 0}}}}, "HSE06": {"moments_and_shares": "Hirshfeld's and Voronoi's, in our DFT code", "nearest_atoms_of_the_replaced_atom_Å": {"O": [2.47, 2.47, 2.48, 2.89, 2.9, 2.9, 2.92, 2.92, 2.93]}, "by_charge": {"+4": {"is_settled": false, "nearest_atoms_Å": {"O": [2.4, 2.46, 2.49, 2.52, 2.57, 2.66, 2.96, 2.96, 3.04]}, "guest_off_its_site_Å": 0.23, "largest_move_of_a_host_atom_Å": 1.45, "the_cell's_moment_μB": 0, "highest_filled_orbital": {"eV": -0.19, "percent_on_the_guest": 0}, "lowest_empty_orbital": {"eV": 2.02, "percent_on_the_guest": 0}}, "+3": {"is_settled": false, "nearest_atoms_Å": {"O": [2.34, 2.38, 2.44, 2.48, 2.51, 2.58, 2.96, 3.15], "Ti": [3.16]}, "guest_off_its_site_Å": 0.42, "largest_move_of_a_host_atom_Å": 1.74, "the_cell's_moment_μB": 1, "moment_on_the_guest_μB": 0.01, "highest_filled_orbital": {"eV": -0.29, "percent_on_the_guest": 0}, "lowest_empty_orbital": {"eV": 1.43, "percent_on_the_guest": 1}}, "+2": {"is_settled": false, "nearest_atoms_Å": {"O": [2.35, 2.37, 2.48, 2.55, 2.56, 2.67, 2.75, 3.04, 3.14]}, "guest_off_its_site_Å": 0.29, "largest_move_of_a_host_atom_Å": 1.63, "the_cell's_moment_μB": 0, "highest_filled_orbital": {"eV": -0.3, "percent_on_the_guest": 0}, "lowest_empty_orbital": {"eV": 3.95, "percent_on_the_guest": 0}}, "0": {"is_settled": false, "nearest_atoms_Å": {"O": [2.39, 2.39, 2.54, 2.56, 2.59, 2.82, 2.86, 3.15, 3.19]}, "guest_off_its_site_Å": 0.27, "largest_move_of_a_host_atom_Å": 0.15, "the_cell's_moment_μB": 0, "highest_filled_orbital": {"eV": -0.29, "percent_on_the_guest": 0}, "lowest_empty_orbital": {"eV": 4.05, "percent_on_the_guest": 0}}}}, "DD-RSH-CAM": {"moments_and_shares": "Hirshfeld's and Voronoi's, in our DFT code", "nearest_atoms_of_the_replaced_atom_Å": {"O": [2.44, 2.45, 2.45, 2.89, 2.9, 2.9, 2.92, 2.92, 2.93]}, "by_charge": {"+4": {"is_settled": false, "nearest_atoms_Å": {"O": [2.39, 2.41, 2.53, 2.56, 2.57, 2.6, 2.88, 3.05, 3.07]}, "guest_off_its_site_Å": 0.19, "largest_move_of_a_host_atom_Å": 1.48, "the_cell's_moment_μB": 0, "highest_filled_orbital": {"eV": -0.21, "percent_on_the_guest": 0}, "lowest_empty_orbital": {"eV": 2.64, "percent_on_the_guest": 0}}, "+3": {"is_settled": false, "nearest_atoms_Å": {"O": [2.32, 2.36, 2.43, 2.47, 2.48, 2.61, 2.98, 3.14], "Ti": [3.15]}, "guest_off_its_site_Å": 0.45, "largest_move_of_a_host_atom_Å": 1.76, "the_cell's_moment_μB": 1, "moment_on_the_guest_μB": 0.01, "highest_filled_orbital": {"eV": -0.28, "percent_on_the_guest": 0}, "lowest_empty_orbital": {"eV": 2.43, "percent_on_the_guest": 1}}, "0": {"is_settled": false, "nearest_atoms_Å": {"O": [2.37, 2.37, 2.55, 2.56, 2.58, 2.83, 2.86, 3.16, 3.19]}, "guest_off_its_site_Å": 0.27, "largest_move_of_a_host_atom_Å": 0.14, "the_cell's_moment_μB": 0, "highest_filled_orbital": {"eV": -0.27, "percent_on_the_guest": 0}, "lowest_empty_orbital": {"eV": 4.71, "percent_on_the_guest": 0}}}}}, "structure": {"host": {"relaxed_in": "r²SCAN", "relaxed_by": "our DFT code", "cell": {"a": 5.734, "c": 14.243}, "sites": [["Pb", "3a", 0, 0, 0], ["Pb", "3a", 0, 0, 0.4975], ["Zr", "3a", 0, 0, 0.7297], ["Ti", "3a", 0, 0, 0.2297], ["O", "9b", 0.1667, 0.8333, 0.2936], ["O", "9b", 0.1768, 0.8232, 0.7988]], "starting_structure": "a calculated one from the Materials Project"}, "defect_in_r²SCAN": {"supercell_vectors_Å": [[5.734, -6.621, -4.748], [-2.867, 8.276, -4.748], [5.734, 6.621, 4.748]], "the_16_nearest_atoms_from_the_guest_by_charge_Å": {"+4, not settled": [["O", -1.14, -0.82, 1.94], ["O", 1.18, -2.16, 0.15], ["O", 1.34, 2.09, -0.14], ["O", -1.28, 0.65, 2.05], ["O", -2.53, 0.11, -0.3], ["O", 1.51, 0.53, 2.17], ["O", 1.38, -0.75, -2.43], ["O", -1.62, 2.54, -0.11], ["O", -0.27, 1.56, -2.57], ["O", 3.08, 0.02, -0.16], ["O", -1.43, -2.76, -0.26], ["O", -1.4, -1.03, -2.67], ["Ti", 2.72, 1.55, 1.18], ["Zr", 2.73, -1.78, -1.15], ["Zr", 0.0, 3.26, -1.18], ["Ti", 0.02, -0.09, -3.51]], "0, not settled": [["O", -0.21, -1.52, 1.85], ["O", 1.22, 0.94, 1.86], ["O", 2.48, 0.22, -0.47], ["O", 1.06, -2.26, -0.47], ["O", -1.62, 0.95, 1.8], ["O", 1.22, 2.52, -0.44], ["O", -1.56, -2.34, -0.45], ["O", -3.1, 0.25, -0.48], ["O", -1.79, 2.6, -0.47], ["O", 1.17, -0.7, -2.9], ["Zr", -0.22, 0.12, 3.26], ["Ti", -0.23, -3.17, 0.91], ["Ti", 2.63, 1.78, 0.91], ["O", -0.23, 1.78, -2.89], ["O", -1.66, -0.69, -2.89], ["Zr", 2.68, -1.53, -1.47]]}}}, "notes": {"on all the methods": ["Charges from +4 to −2 were calculated, in a supercell of 60 atoms whose images lie 10.0 Å apart. There, at one mean-value k-point, away from Γ, VASP relaxed 57 defect structures with PBEsol, and then, with r²SCAN, the best at each charge that the defect held. A relaxation stops, often at its first step in the second functional, once it is predicted to gain under 4 meV more in the first or 8 meV in the second (16 after its first step), and that gain is counted. One that runs out of steps may have up to 50 meV left. The size correction (after Kumagai and Oba) uses a static permittivity of 30 to 177 by axis. Each of two sites of Pb had its own search through the charges. The numbers here are for the site Pb2, on which the defect costs least in PBEsol at a charge of 0.", "At a charge of +4 and 0 at least one starting structure didn't settle, or moved atoms too far out for this cell, and is left out. No sure result came of the search for a distortion that traps a hole at a charge of 0, so a lower state at a charge of +1 may have been missed.", "The levels on the other site are only for information, and are from r²SCAN's energies, counted from HSE06's valence-band top. On Pb1 it costs as much in mid-gap, and has (+2/0) unsettled at 0.29 eV, though that isn't settled. On Pb1 the levels aren't settled, since no sure result came of the search for a distortion that traps a hole at the neutral defect. So a lower state on another site may have been missed.", "An electron that might trap itself beside it wasn't sought.", "Only the nearest neighbours are listed, so longer bonds may be left out.", "An element's sites are numbered in the order in which the structure lists them.", "Every value leaves out spin–orbit coupling, which in r²SCAN narrows the host's gap by 0.03 eV (1%).", "The host was relaxed with its symmetry kept. On a coarser k-mesh that both codes took, VASP's gap with the supercell's PAW files differs from our DFT code's in HSE06 by −0.056 eV (−1.4%), and in DD-RSH-CAM by +0.013 eV (+0.3%). The conduction-band bottom is set by our DFT code's gap, so depths below it from VASP's cells would change by as much against VASP's own.", "DD-RSH-CAM's share of exact exchange comes from the electronic permittivity in r²SCAN, and wasn't made self-consistent. Fitted to the screening in the random-phase approximation on r²SCAN's bands, its inverse range is 1.40 Å⁻¹.", "The search can miss a lower structure. In the quickest 59 settled defects of a random sample, twelve further random starting structures at each charge that they held lowered the least energy at some Fermi level by over 0.1 eV in 8, in r²SCAN's first supercell, and by up to 1.3 eV (26% of that gap). This record's search had no such random structures.", "To scale any error here, 0.1 eV is 2.6% of this crystal's gap in HSE06. The tests and other runs of ours that the methods' notes cite mostly used earlier builds of the programs."], "on r²SCAN": ["The band edges are HSE06's, by our DFT code, 3.9 eV apart, with the top placed by VASP. Aligned by the mean electrostatic potential, HSE06's valence-band top lies 0.43 eV below r²SCAN's, and its conduction-band bottom 0.46 eV above r²SCAN's, whose gap is 2.99 eV with the supercell's settings. Unless it is said below, a deep level stays put while those edges move, so its depth changes by that edge's shift.", "The defect's levels aren't settled, since no sure result came of the search for a distortion that traps a hole at the neutral defect.", "What follows is what came out all the same, and none of it is settled. As the Fermi level rises through the gap, the defect's charge goes from +4 to 0. (+4/0) isn't settled: at a charge of +1, its electron might trap itself in so polar a crystal, and no distortion that would trap it was calculated. The charge of 0 may not be stable at all, since the state at a charge of +1 may lie lower.", "At a charge of 0, it has 7 O at 2.40 to 2.85 Å, where Pb had 9 O at 2.48 to 2.90 Å (of which 2 O are now 3.15 to 3.19 Å away), and lies 0.3 Å off the site. At a charge of +4, it has 9 O at 2.40 to 3.08 Å, where Pb had 9 O at 2.48 to 2.90 Å (of which 1 O is now 3.12 Å away), and lies 0.3 Å off the site, and one O atom has moved 1.4 Å off its site, and two O have formed a bond of 1.48 Å.", "At a charge of +2 it can rearrange, but the best such structure that was found misses being stable by 0.17 eV where it comes nearest: it has 8 O at 2.36 to 3.02 Å, where Pb had 9 O at 2.48 to 2.90 Å (of which 1 O is now 3.15 Å away), and lies 0.3 Å off the site, and one O atom has moved 1.6 Å off its site, and two O have formed a bond of 1.50 Å.", "Formation energy, not settled: −3.89 eV with the Fermi level in mid-gap (−5.30 eV at the valence-band top and −3.89 eV at the conduction-band bottom), with chemical potentials of zero.", "These further numbers aren't settled. By r²SCAN's own states, at +4, +3, +2 and 0, (+4/0) lies 0.35 eV above the valence-band top. At a charge of +1 the search for a trapped hole found one that is bound by 0.29 eV, but without the hole that structure relaxes in PBEsol to 0.13 eV below the counted one at 0. The distortion that traps the hole costs 0.67 eV, so that its light would peak at 2.92 eV. With a calculated band mass of 2.4 free-electron masses, a hydrogen-like model would bind the electron at a charge of +1 by roughly 0.014 eV.", "The formation energies count from the elements at 0 K, and not from a real growth, since a compound that limits that is held out so that predictions can be checked on it. So they don't tell how readily the defect forms, and may be below zero.", "This Ca has no valence electron left to give once the defect's charge is 0, so at +4 the further holes are on the host's atoms."], "on HSE06": ["The defect's levels aren't settled, since no sure result came of the search for a distortion that traps a hole at the neutral defect. What follows is what came out all the same, and none of it is settled.", "Our DFT code then relaxed the perfect cell and four of the defect's structures in HSE06, on the same lattice. The perfect cell's atoms moved by up to 0.04 Å, which gained 0.07 eV, and the defect's structures were given the same moves beforehand. The valence-band top and the gap of 3.92 eV are HSE06's by our DFT code for the crystal's own cell, whose atoms were relaxed likewise, but on a k-mesh and with its symmetry kept. That widened the gap by 0.04 eV.", "At each structure's end our DFT code searched for a lower electronic state, with the net spin free. The atoms were held in that search, so it can miss a state that is lower only once they have moved. For the states that count it found none more than 0.03 eV lower.", "As the Fermi level rises through the gap, the defect's charge goes from +4 to +3, then +2, then 0. (+4/+3) lies 0.34 eV above the valence-band top and 3.58 eV below the conduction-band bottom. (+3/+2) lies 0.34 eV above the valence-band top and 3.58 eV below the conduction-band bottom. (+2/0) isn't settled: at a charge of +1, its electron might trap itself in so polar a crystal, and no distortion that would trap it was calculated. Whatever that state's energy, the charges +2 and 0 cross 0.37 eV above the valence-band top and 3.55 eV below the conduction-band bottom. The charge of 0 may not be stable at all, since the state at a charge of +1 may lie lower.", "Counting from the valence-band top, the study from r²SCAN's energies, in HSE06's gap of 3.88 eV on r²SCAN's structure, has (+4/0) unsettled at 0.35 eV.", "At a charge of 0, it has 7 O at 2.39 to 2.86 Å, where Pb had 9 O at 2.44 to 2.92 Å (of which 2 O are now 3.15 to 3.19 Å away), and lies 0.3 Å off the site. At a charge of +2, it has 8 O at 2.35 to 3.04 Å, where Pb had 9 O at 2.44 to 2.92 Å (of which 1 O is now 3.14 Å away), and lies 0.3 Å off the site, and one O atom has moved 1.6 Å off its site, and two O have formed a bond of 1.46 Å. At a charge of +3, with one unpaired electron and 87% of the atoms' spin on two O, it has 6 O at 2.34 to 2.58 Å, where Pb had 9 O at 2.44 to 2.92 Å (of which 3 O are now 2.96 to 3.22 Å away), and lies 0.4 Å off the site, and one O atom has moved 1.7 Å off its site, and two O have formed a bond of 1.31 Å. At a charge of +4, it has 8 O at 2.40 to 3.06 Å, where Pb had 9 O at 2.44 to 2.92 Å (of which 1 O is now 3.14 Å away), and one O atom has moved 1.5 Å off its site, and two O have formed a bond of 1.44 Å.", "The defect's own relaxation in HSE06 gained 0.15 eV at +4, 0.33 eV at +3, 0.06 eV at +2 and 0.01 eV at 0.", "At a charge of +3 the defect can capture an electron from the conduction-band bottom, which frees 3.58 eV. Its luminescence isn't settled, since its levels aren't, so these numbers are only for information. The atoms then move, by 7.4 amu^½ Å in mass-weighted distance, and give 1.28 eV to phonons, so the emission peaks at 2.30 eV. Of that relaxation, 0.31 eV is the correction for the cell's size, mostly for the ions' polarisation beyond it. The motion and its forces are only those within the cell. By the forces that set off that motion, the phonons' mean energy is 96 meV, and so the Huang–Rhys factor is 13. That makes the band 0.83 eV wide at half its height in the cold, and 0.85 eV at 300 K. The two states' parabolas cross 1.0 eV up, which is the classical barrier to capture without light. Any error in HSE06's gap passes into these energies.", "This Ca has no valence electron left to give once the defect's charge is 0, so at +2 and +4 the further holes are on the host's atoms."], "on DD-RSH-CAM": ["The defect's levels aren't settled, since no sure result came of the search for a distortion that traps a hole at the neutral defect. What follows is what came out all the same, and none of it is settled.", "Our DFT code then relaxed the perfect cell and four of the defect's structures in DD-RSH-CAM, on the same lattice. The perfect cell's atoms moved by up to 0.06 Å, which gained 0.17 eV, and the defect's structures were given the same moves beforehand. The valence-band top and the gap of 4.42 eV are DD-RSH-CAM's by our DFT code for the crystal's own cell, whose atoms were relaxed likewise, but on a k-mesh and with its symmetry kept. That widened the gap by 0.05 eV. DD-RSH-CAM's share of exact exchange falls from 100% at short range to 16% at long range, which is the inverse of the crystal's electronic permittivity, and is half way between at 0.3 Å. Where a band edge is made of d levels whose shell isn't full, DD-RSH-CAM's gap can be far too wide: by 1 to 3 eV in the monoxides from MnO to NiO (Liu et al., 2020, J. Phys.: Condens. Matter 32, 015502). In our tests it is 0.7 eV too wide in TiO₂, whose shell is empty, and in LiCoO₂, whose cobalt has no moment, it is 6.5 eV where HSE06 gives 4.2.", "At each structure's end our DFT code searched for a lower electronic state, with the net spin free. The atoms were held in that search, so it can miss a state that is lower only once they have moved. For the states that count it found none more than 0.03 eV lower.", "As the Fermi level rises through the gap, the defect's charge goes from +4 to +3, then 0. (+4/+3) lies 0.33 eV above the valence-band top and 4.09 eV below the conduction-band bottom. (+3/0) isn't settled: at a charge of +1, its electron might trap itself in so polar a crystal, and no distortion that would trap it was calculated. The charge of 0 may not be stable at all, since the state at a charge of +1 may lie lower.", "Counting from the valence-band top, the study from r²SCAN's energies, in HSE06's gap of 3.9 eV, has (+4/0) unsettled at 0.35 eV.", "At a charge of 0, it has 7 O at 2.37 to 2.86 Å, where Pb had 9 O at 2.42 to 2.92 Å (of which 2 O are now 3.16 to 3.19 Å away), and lies 0.3 Å off the site. At a charge of +3, with one unpaired electron and 91% of the atoms' spin on two O, it has 6 O at 2.32 to 2.61 Å, where Pb had 9 O at 2.42 to 2.92 Å (of which 3 O are now 2.98 to 3.25 Å away), and lies 0.4 Å off the site, and one O atom has moved 1.8 Å off its site, and two O have formed a bond of 1.30 Å. At a charge of +4, it has 8 O at 2.39 to 3.05 Å, where Pb had 9 O at 2.42 to 2.92 Å (of which 1 O is now 3.15 Å away), and one O atom has moved 1.5 Å off its site, and two O have formed a bond of 1.42 Å.", "The defect's own relaxation in DD-RSH-CAM gained 0.33 eV at +4, 0.62 eV at +3, 0.14 eV at +2 and 0.02 eV at 0.", "At a charge of +3 the defect can capture an electron from the conduction-band bottom, which frees 3.65 eV. Its luminescence isn't settled, since its levels aren't, so these numbers are only for information. The atoms then move, by 7.8 amu^½ Å in mass-weighted distance, and give 1.41 eV to phonons, so the emission peaks at 2.24 eV. Of that relaxation, 0.31 eV is the correction for the cell's size, mostly for the ions' polarisation beyond it. The motion and its forces are only those within the cell. By the forces that set off that motion, the phonons' mean energy is 100 meV, and so the Huang–Rhys factor is 14. That makes the band 0.88 eV wide at half its height in the cold, and 0.90 eV at 300 K. The two states' parabolas cross 0.89 eV up, which is the classical barrier to capture without light. Any error in DD-RSH-CAM's gap passes into these energies. This capture is at the level (+3/+2), 0.77 eV above the valence-band top and 3.65 eV below the conduction-band bottom. That isn't among the levels above, since the state at a charge of +2 misses being stable by 0.06 eV where it comes nearest. In that state, it has 8 O at 2.35 to 3.06 Å, where Pb had 9 O at 2.42 to 2.92 Å (of which 1 O is now 3.15 Å away), and lies 0.3 Å off the site, and one O atom has moved 1.6 Å off its site, and two O have formed a bond of 1.44 Å.", "These further numbers aren't settled. By DD-RSH-CAM's own states, at +4, +3, +2 and 0, (+3/0) lies 0.71 eV above the valence-band top.", "This Ca has no valence electron left to give once the defect's charge is 0, so at +4 the further holes are on the host's atoms."]}, "run_times": ["HSE06 single point, with a search for lower states, in our DFT code, 2 runs (60 atoms): 195 to 232 s each on 8 vCPUs (AMD EPYC, Intel Xeon).", "HSE06 relaxation, with a search for lower states, in our DFT code, 6 runs (60 atoms): 218 to 1,235 s each on 8 vCPUs (AMD EPYC, Intel Xeon).", "HSE06 band edges of the host in our DFT code (10 atoms): 26 s on 16 vCPUs (AMD EPYC).", "HSE06 relaxation of the host's own cell in our DFT code (10 atoms): 149 s on 8 vCPUs (Intel Xeon).", "HSE06 band edges of the host in our DFT code (10 atoms): 80 s on 8 vCPUs (Intel Xeon).", "DD-RSH-CAM single point, with a search for lower states, in our DFT code, 2 runs (60 atoms): 447 to 562 s each on 8 vCPUs (AMD EPYC, Intel Xeon).", "DD-RSH-CAM relaxation, with a search for lower states, in our DFT code, 6 runs (60 atoms): 348 to 2,127 s each on 8 vCPUs (AMD EPYC, Intel Xeon).", "DD-RSH-CAM band edges of the host in our DFT code (10 atoms): 46 s on 16 vCPUs (AMD EPYC).", "DD-RSH-CAM relaxation of the host's own cell in our DFT code (10 atoms): 126 s on 8 vCPUs (AMD EPYC).", "DD-RSH-CAM band edges of the host in our DFT code (10 atoms): 94 s on 8 vCPUs (AMD EPYC)."]}